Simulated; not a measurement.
{"formula": "AgAu2PS4", "space_group": "I222", "property": "phonon spectrum", "method": {"name": "harmonic phonons by finite displacements in r²SCAN+rVV10", "program": "Our DFT code for the forces and phonopy 4.13 for the interpolation, with our own scripts for the force constants and sums", "known_error": "In our tests of r²SCAN, 11 of 136 crystals with a measured structure had an imaginary mode, and in 7 crystals whose lowest mode was at 20i to 73i cm⁻¹, VASP's lay within 9 cm⁻¹ of it."}, "notes": ["The force constants are from frozen waves at 5 distinct wavevectors, on a superlattice that is at least 12 Å across.", "The LO–TO splitting is from Born charges and ε∞ found by perturbation theory in our DFT code with r²SCAN.", "The optical frequencies at Γ are without the shift of the longitudinal modes.", "The zone's boundary is listed only where a wave doubles the cell.", "The dispersion's lines are in the reciprocal axes of the conventional cell, and run from Γ up to the wave that doubles the primitive cell. A point with * is interpolated, which is least sure for the lowest branches, and can make a real mode imaginary. At ζ = 0 the longitudinal modes have their shift for that direction.", "A negative frequency is an imaginary one.", "Wavevectors q are in the reciprocal axes of the conventional cell.", "The values leave out spin–orbit coupling.", "The remaining notes are on the crystal's structure and ground state.", "r²SCAN+rVV10 puts Cu's and Ag's filled d levels too high, so such a compound's gap is typically 0.6 to 1.1 eV too narrow, and can close.", "With spin–orbit coupling a gap in r²SCAN+rVV10 is usually too narrow, so it needn't be nearer the real one than the gap without."], "caution": "Some of these results are doubtful; see the notes after them.", "values": {"has_imaginary_modes": true, "most_imaginary_frequency_cm-1": -56, "most_imaginary_at": "Γ", "highest_frequency_cm-1": 536, "optical_frequencies_at_gamma_cm-1": [-56, 10, 52, 64, 75, 78, 114, 137, 163, 170, 219, 225, 256, 302, 323, 335, 341, 378, 482, 491, 521], "highest_longitudinal_frequency_at_gamma_cm-1": 528, "frequencies_at_zone_boundary_cm-1": {"q = (0, 0, 1)": [-51, 16, 21, 36, 45, 47, 64, 78, 81, 125, 144, 164, 177, 227, 231, 257, 292, 324, 334, 342, 376, 484, 503, 530], "q = (1/2, 0, 1/2)": [-45, 14, 16, 40, 52, 53, 54, 75, 83, 98, 134, 172, 173, 212, 220, 261, 297, 328, 336, 341, 382, 496, 499, 530], "q = (0, 1/2, 1/2)": [-44, 9, 22, 36, 38, 49, 65, 76, 100, 118, 150, 152, 155, 224, 233, 258, 299, 321, 338, 341, 377, 485, 507, 527], "q = (1/2, 1/2, 0)": [-42, 20, 35, 43, 50, 54, 54, 82, 100, 102, 138, 150, 163, 210, 224, 264, 303, 329, 334, 341, 383, 491, 504, 536]}, "dispersion_cm-1": {"(ζ, 0, 0)": {"ζ = 0": [-55, 0, 0, 0, 10, 52, 64, 75, 78, 114, 138, 163, 170, 219, 225, 256, 302, 326, 335, 341, 378, 491, 503, 521], "ζ = 1/4*": [-48, -13, 21, 30, 43, 53, 63, 70, 77, 102, 136, 165, 174, 209, 225, 259, 300, 326, 336, 341, 381, 492, 503, 525], "ζ = 1/2*": [-44, 15, 16, 39, 52, 53, 55, 74, 82, 98, 132, 171, 176, 209, 221, 261, 298, 328, 336, 340, 382, 496, 501, 530], "ζ = 3/4*": [-46, -8, 28, 42, 46, 50, 65, 70, 77, 115, 139, 169, 176, 222, 225, 260, 294, 326, 336, 340, 379, 491, 501, 531], "ζ = 1": [-51, 16, 21, 36, 45, 47, 64, 78, 81, 125, 144, 164, 177, 227, 231, 257, 292, 324, 334, 342, 376, 484, 503, 530]}, "(0, ζ, 0)": {"ζ = 0": [-56, 0, 0, 0, 10, 52, 64, 75, 78, 114, 137, 163, 175, 219, 225, 265, 302, 323, 335, 341, 378, 482, 511, 521], "ζ = 1/4*": [-51, -10, 9, 24, 32, 51, 64, 78, 85, 115, 141, 159, 163, 220, 230, 263, 302, 322, 336, 342, 378, 483, 511, 522], "ζ = 1/2*": [-44, -5, 16, 36, 38, 49, 65, 77, 99, 120, 149, 153, 153, 223, 233, 259, 299, 321, 338, 341, 377, 485, 510, 525], "ζ = 3/4*": [-48, 11, 32, 32, 44, 48, 65, 79, 84, 124, 145, 161, 169, 228, 230, 257, 295, 322, 338, 341, 376, 485, 506, 528], "ζ = 1": [-51, 16, 21, 36, 45, 47, 64, 78, 81, 125, 144, 164, 177, 227, 231, 257, 292, 324, 334, 342, 376, 484, 503, 530]}, "(0, 0, ζ)": {"ζ = 0": [-56, 0, 0, 0, 14, 52, 64, 75, 78, 115, 137, 163, 170, 219, 225, 256, 302, 323, 335, 342, 378, 482, 491, 528], "ζ = 1/4*": [-55, 8, 14, 16, 20, 52, 64, 75, 78, 117, 138, 163, 171, 221, 226, 256, 300, 323, 336, 342, 377, 482, 493, 528], "ζ = 1/2*": [-53, 14, 16, 28, 35, 50, 64, 76, 79, 120, 141, 163, 174, 225, 227, 256, 296, 324, 335, 341, 376, 483, 497, 529], "ζ = 3/4*": [-52, 15, 20, 34, 43, 48, 64, 77, 81, 124, 143, 164, 177, 227, 229, 257, 293, 324, 335, 342, 376, 484, 501, 530], "ζ = 1": [-51, 16, 21, 36, 45, 47, 64, 78, 81, 125, 144, 164, 177, 227, 231, 257, 292, 324, 334, 342, 376, 484, 503, 530]}}, "density_of_states": {"bin_width_cm-1": 40, "percent_of_modes": [11, 18, 7, 7, 6, 8, 4, 4, 12, 4, 0, 0, 8, 4], "percent_imaginary": 4.7}, "mean_frequency_cm-1": null, "zero_point_energy_meV_per_atom": null, "vibrational_entropy_J_per_K_mol_atoms": null, "isochoric_heat_capacity_J_per_K_mol_atoms": null}, "structure": {"cell": {"a": 6.026, "b": 6.352, "c": 8.967}, "sites": [["Ag", "2a", 0, 0, 0], ["Au", "4h", 0.5, 0.2561, 0], ["P", "2d", 0, 0.5, 0], ["S", "8k", 0.1847, 0.3118, 0.8558]], "relaxed_in": "r²SCAN+rVV10", "starting_structure": "a calculated one from the Alexandria database"}, "ground_state": {"method": "r²SCAN+rVV10", "program": "our DFT code", "energy_above_hull_meV_per_atom": 40, "magnetic_order": "none"}, "notes_on_the_results": {"notes": ["There are imaginary modes at 5 of the 5 wavevectors that were calculated. The lowest calculated mode is 56i cm⁻¹ at Γ. It has 71% of its kinetic energy on Ag, 15% on Au and 13% on S, and moves the atoms mostly along a. Ag moves furthest. So the crystal would distort at 0 K, unless zero-point motion prevents it. Heat can make such a structure stable, which harmonic phonons can't show.", "The sums over the modes don't count as values, since they need every mode to be real. With every imaginary mode, which is 4.7% of all, taken as a real one of the same size, the sums over the zone give a mean frequency of 205 cm⁻¹, a zero-point energy of 38.2 meV per atom, and at 298 K an entropy of 37.2 and a heat capacity of 22.2 J/(K·mol of atoms). The lowest gap in the spectrum runs from 125 to 132 cm⁻¹."]}, "run_times": {"this_property": ["Our DFT code, r²SCAN+rVV10 single point, 15 runs (8 atoms, 128 k-points): 16 to 34 s each on 4 vCPUs (AMD EPYC), summing to 6.2 min.", "Our DFT code, r²SCAN+rVV10 single point, 43 runs (16 atoms, 64 k-points): 9 to 18 s each on 16 vCPUs (AMD EPYC), summing to 9.6 min.", "Our DFT code, r²SCAN DFPT permittivity and Born charges with their ground state (8 atoms, 108 k-points, further k-points of its own for the field's response): 33 s on 16 vCPUs (AMD EPYC).", "phonopy, phonon spectrum and thermal properties from given force constants (8 atoms): 3 s on 4 vCPUs (AMD EPYC).", "phonopy, phonon density of states from given force constants (8 atoms): 2 s on 4 vCPUs (AMD EPYC).", "phonopy, phonon dispersion from given force constants (8 atoms): 2 s on 4 vCPUs (AMD EPYC).", "Together these used 3.1 vCPU-hours."]}}